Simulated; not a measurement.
{"material": "amorphous SiO₂/largely crystalline HfO₂ with an oxide layer of 50% Mg and 50% Po, at 10.9×10¹⁴ cations/cm²", "family": "thinner and thicker dipole layers between amorphous silica and largely crystalline hafnia", "design": {"dopant": "Mg", "codopant": "Po", "share": 50, "cations": 12}, "added_cations_1e14_per_cm2": {"Mg": 5.44, "Po": 5.44}, "method": "Learned potentials made this structure. NEP89 quenched the two films, and PET-MAD relaxed them, and then, with every mass set to 25 u, melted the middle of the stack at 5000 K, held it at 3200 K for 4.5 ps, cooled it to 1400 K in 9 ps and then to 100 K, and relaxed it. r²SCAN at 500 eV (PAW, Γ point, dipole correction) then relaxed it for up to 12 steps, towards 0.12 eV/Å. Atoms tagged 0 stayed where the potentials put them, and those tagged 2 moved as one body. The undoped stacks' and crystalline oxides' values were calculated beforehand in the DFT code, with the same PAW files. A threshold shift is the vacuum step of a blank, which is the same stack with a layer of HfO₂, less this stack's. The blank's layer has as many cations as this one. What HSE06 adds to the blank is taken from a blank with eight. No cell was tested for whether bonds still join the silica to the hafnia.", "check_against_measurements": "At this dose the method failed its check. With La, Al and Y, mean shifts from the blank were 0.37 V off, where predicting no shift gives 0.29, though the three came out in the measured order. From the stack with no layer, which wasn't the check's zero, they were 0.20 V off. The measured values were interpolated or scaled from other doses, and the other elements and quantities are unchecked at this one. Measured with Mg alone, in other stacks: −0.2 V (Ritzenthaler et al., ICICDT 2015) and −0.5 V (Sato et al., VLSI Symposium 2008), both at unknown doses. No measured shift was compared for Po.", "limits": "There is no silicon channel, gate metal or fixed charge, and the layer was put at the interface by hand. The potentials have no explicit long-range electrostatics. PET-MAD's energies favour large dipoles more than r²SCAN's do, so it probably exaggerates differences between layers. The slab's free faces can set its gap. The melt's height is fixed by an assumed volume for each oxide, which the added thickness mostly repeats.", "note": "This is one small glass. Its step scatters from glass to glass by 0.6 to 1.2 V, depending on the layer, so only the mean of many is a prediction. A state's shares are as the DFT code divides it among the atoms, and another division would give other shares.", "zero_of_the_shifts": "The blank only adds HfO₂ to HfO₂, which should shift nothing, yet its vacuum step lies 0.41 ± 0.05 V from that of the stack with no layer, for an unknown cause. So the zero of these shifts is unsure by about that much, and those from the blank were mostly more negative than the measured ones.", "threshold_shift_of_all_cells_V": {"mean": -0.661, "standard_error": 0.072, "cells": 127, "mean_from_the_stack_with_no_layer": -0.252}, "r2SCAN": {"vacuum_step_hafnia_less_silica_eV": -2.415, "slab_gap_eV": 2.026, "highest_filled_state_shares": {"O": 0.95, "Si": 0.03, "Hf": 0.0, "Po": 0.0, "Mg": 0.01}, "lowest_empty_state_shares": {"O": 0.49, "Si": 0.0, "Hf": 0.04, "Po": 0.46, "Mg": 0.01}, "threshold_shift_V": 0.471, "largest_force_left_eV_per_angstrom": 0.307, "dopants": {"Mg": {"effective_coordination_number": 4.6, "oxygen_bond_angstrom": 2.047, "share_of_its_oxygens_on_Si": 0.76, "share_of_its_oxygens_on_Hf": 0.24}, "Po": {"effective_coordination_number": 3.79, "oxygen_bond_angstrom": 2.081, "share_of_its_oxygens_on_Si": 0.29, "share_of_its_oxygens_on_Hf": 0.48}}, "Si_O_Si_bridges": 39, "oxygens_on_one_Si": 18, "O_O_bonds": 0}, "structure_from_the_learned_potentials": {"cell_angstrom": [10.5, 10.5, 30.0], "elements": "O O O O O Si Si O O O O O O O Si O O Si O O O Si Si Si Si O O Si O O O Si O Si O O O O O O O Si O O O Si O Si O O Si Si O O Si O Si O O Si Si O O O Si O Si O O Si O Si Hf Hf Hf Hf Hf O O O O Hf O O Hf O Hf Hf Hf O O O O Hf O Hf O O O O O O O O O O O O O O O Hf Hf O Hf O Hf O O O Hf O Hf O O O O Hf O Hf O Hf Hf Hf O O O O O O O O O Hf Po Po Po Mg O O Po O Mg O O O O O O O Po O O O O O Mg Po O O O Mg Mg Mg", "tags": "111011110011111000011110100010110000011011011000010000010010110001100001212121212122212122111222111222212211211212212212111122111111212212212211111111111111111111111111111111", "positions_angstrom": [[0.052, 1.126, 16.037], [2.5, 7.738, 10.761], [1.882, 4.286, 10.178], [6.349, 4.383, 5.843], [6.385, 6.317, 9.104], [4.757, 5.623, 14.123], [1.283, 3.318, 11.564], [4.577, 5.211, 10.624], [3.03, 7.819, 6.196], [0.044, 4.913, 8.574], [6.979, 8.962, 9.338], [3.176, 9.331, 13.95], [7.961, 10.242, 17.034], [2.443, 2.209, 11.823], [9.843, 0.839, 11.278], [4.617, 9.996, 6.364], [5.6, 1.878, 5.85], [1.66, 4.864, 8.63], [2.139, 3.711, 7.598], [1.228, 4.588, 12.54], [6.038, 7.365, 11.539], [4.478, 10.222, 13.557], [2.481, 8.875, 9.585], [7.954, 4.515, 6.108], [5.915, 6.009, 10.599], [3.749, 8.804, 8.545], [10.024, 2.492, 7.529], [2.183, 3.877, 5.977], [6.427, 2.891, 10.112], [4.959, 3.397, 7.923], [8.232, 0.602, 11.345], [7.619, 3.561, 10.994], [3.728, 3.622, 5.547], [8.817, 10.15, 6.244], [9.662, 0.844, 5.512], [1.021, 2.878, 5.382], [1.15, 9.013, 8.542], [4.347, 0.408, 12.064], [7.246, 5.191, 11.243], [2.187, 6.271, 8.035], [7.793, 3.056, 12.472], [3.292, 1.083, 11.022], [5.723, 0.973, 8.322], [9.73, 8.494, 10.202], [10.36, 0.469, 9.795], [6.803, 7.678, 8.395], [1.872, 5.429, 5.568], [10.202, 9.527, 9.026], [5.679, 7.827, 7.226], [2.521, 10.333, 10.357], [5.149, 3.364, 6.295], [10.038, 2.383, 5.902], [9.385, 9.998, 7.745], [8.171, 4.303, 7.723], [5.798, 0.552, 6.74], [4.001, 1.953, 9.89], [9.48, 3.697, 8.471], [8.848, 3.365, 5.362], [1.968, 6.588, 17.205], [4.233, 8.568, 7.031], [9.897, 8.58, 11.835], [8.924, 3.412, 9.97], [7.244, 10.468, 6.361], [8.555, 5.945, 5.591], [9.135, 7.288, 6.31], [10.41, 10.097, 12.263], [5.324, 2.349, 9.094], [8.223, 7.359, 7.669], [0.26, 7.228, 6.488], [1.817, 6.752, 6.524], [8.934, 8.699, 5.509], [7.446, 5.938, 15.423], [0.9, 1.336, 24.202], [5.15, 4.866, 20.437], [3.494, 3.086, 23.117], [10.362, 8.34, 20.484], [8.742, 6.586, 23.094], [8.985, 10.12, 20.844], [2.378, 4.834, 22.822], [6.347, 6.489, 20.412], [7.623, 4.837, 22.809], [5.168, 4.311, 16.983], [4.865, 3.09, 24.591], [7.307, 10.08, 24.627], [6.159, 1.334, 24.213], [1.024, 10.064, 20.897], [3.495, 6.588, 23.114], [7.737, 3.062, 19.422], [8.74, 10.086, 23.093], [2.051, 3.083, 24.638], [6.206, 6.498, 14.416], [3.798, 6.516, 20.922], [1.296, 8.48, 18.908], [6.159, 4.836, 24.211], [10.109, 3.085, 24.569], [0.904, 4.833, 24.204], [5.184, 4.142, 13.746], [9.01, 3.108, 21.003], [4.174, 5.574, 15.703], [4.904, 1.342, 22.632], [4.905, 8.336, 22.63], [7.308, 6.586, 24.625], [2.05, 6.586, 24.631], [3.792, 10.11, 21.032], [7.624, 8.335, 22.806], [10.151, 1.339, 22.612], [9.098, 1.524, 18.943], [3.932, 1.013, 18.863], [10.152, 8.34, 22.614], [0.961, 3.064, 20.722], [6.271, 3.12, 20.823], [6.161, 8.333, 24.209], [7.809, 6.735, 18.893], [7.307, 3.087, 24.627], [0.903, 8.337, 24.202], [8.655, 5.98, 14.334], [3.492, 10.089, 23.114], [4.863, 10.089, 24.586], [7.63, 6.641, 16.868], [2.049, 10.086, 24.635], [2.494, 10.033, 19.514], [9.015, 6.613, 20.903], [5.225, 1.265, 20.498], [6.295, 10.048, 20.707], [10.11, 6.587, 24.568], [4.864, 6.587, 24.59], [3.759, 3.101, 20.872], [5.236, 8.288, 20.449], [10.494, 2.3, 11.642], [2.462, 6.678, 19.212], [3.164, 3.313, 16.604], [10.297, 4.93, 20.497], [8.741, 3.087, 23.094], [10.356, 1.279, 20.498], [2.376, 1.338, 22.819], [10.152, 4.834, 22.616], [3.942, 5.054, 18.716], [2.379, 8.34, 22.821], [4.902, 4.84, 22.631], [0.287, 7.46, 12.532], [10.108, 10.092, 24.568], [7.623, 1.335, 22.816], [8.314, 8.392, 12.346], [7.749, 10.096, 19.096], [8.993, 10.372, 15.373], [3.859, 1.361, 16.42], [9.666, 2.995, 16.295], [0.085, 5.776, 13.72], [5.924, 9.505, 13.503], [8.319, 2.052, 15.074], [2.385, 3.089, 19.226], [3.768, 8.371, 19.056], [2.364, 7.878, 12.846], [6.955, 4.411, 15.827], [1.311, 1.159, 18.954], [1.249, 4.864, 18.979], [1.034, 6.64, 20.672], [3.699, 6.35, 13.151], [5.541, 2.351, 16.722], [8.909, 4.826, 18.998], [1.735, 8.282, 16.053], [1.587, 6.833, 14.688], [6.374, 4.492, 18.636], [9.065, 8.324, 18.939], [4.651, 1.049, 14.556], [6.554, 8.419, 18.856], [7.44, 6.626, 12.792], [6.748, 9.497, 11.383], [10.276, 8.728, 15.886], [6.629, 1.364, 19.028], [0.428, 4.218, 15.309], [2.945, 5.666, 11.399], [6.771, 3.08, 14.077], [2.19, 5.118, 15.83]]}, "structure_after_r2SCAN": {"cell_angstrom": [10.5, 10.5, 30.0], "elements": "O O O O O Si Si O O O O O O O Si O O Si O O O Si Si Si Si O O Si O O O Si O Si O O O O O O O Si O O O Si O Si O O Si Si O O Si O Si O O Si Si O O O Si O Si O O Si O Si Hf Hf Hf Hf Hf O O O O Hf O O Hf O Hf Hf Hf O O O O Hf O Hf O O O O O O O O O O O O O O O Hf Hf O Hf O Hf O O O Hf O Hf O O O O Hf O Hf O Hf Hf Hf O O O O O O O O O Hf Po Po Po Mg O O Po O Mg O O O O O O O Po O O O O O Mg Po O O O Mg Mg Mg", "tags": "111011110011111000011110100010110000011011011000010000010010110001100001212121212122212122111222111222212211211212212212111122111111212212212211111111111111111111111111111111", "positions_angstrom": [[0.183, 1.206, 15.759], [2.535, 7.701, 10.709], [1.912, 4.257, 10.16], [6.349, 4.383, 5.843], [6.341, 6.316, 9.081], [4.77, 5.842, 14.172], [1.354, 3.319, 11.547], [4.648, 5.148, 10.717], [3.03, 7.819, 6.196], [0.044, 4.913, 8.574], [6.969, 8.959, 9.341], [3.218, 9.398, 13.852], [8.049, 10.403, 16.784], [2.485, 2.178, 11.838], [9.88, 0.866, 11.262], [4.617, 9.996, 6.364], [5.6, 1.878, 5.85], [1.66, 4.864, 8.63], [2.139, 3.711, 7.598], [1.351, 4.597, 12.514], [6.099, 7.378, 11.503], [4.542, 10.277, 13.489], [2.482, 8.862, 9.562], [7.954, 4.515, 6.108], [5.944, 6.007, 10.589], [3.749, 8.804, 8.545], [10.024, 2.492, 7.529], [2.183, 3.877, 5.977], [6.399, 2.855, 10.116], [4.959, 3.397, 7.923], [8.278, 0.637, 11.388], [7.591, 3.545, 10.976], [3.728, 3.622, 5.547], [8.817, 10.15, 6.244], [9.662, 0.844, 5.512], [1.021, 2.878, 5.382], [1.15, 9.013, 8.542], [4.435, 0.421, 11.972], [7.305, 5.202, 11.179], [2.187, 6.271, 8.035], [7.636, 3.09, 12.486], [3.307, 1.066, 10.985], [5.723, 0.973, 8.322], [9.691, 8.516, 10.19], [10.389, 0.476, 9.788], [6.803, 7.678, 8.395], [1.872, 5.429, 5.568], [10.202, 9.527, 9.026], [5.679, 7.827, 7.226], [2.52, 10.289, 10.398], [5.149, 3.364, 6.295], [10.038, 2.383, 5.902], [9.385, 9.998, 7.745], [8.171, 4.303, 7.723], [5.798, 0.552, 6.74], [3.948, 1.942, 9.827], [9.48, 3.697, 8.471], [8.848, 3.365, 5.362], [1.826, 6.774, 17.008], [4.233, 8.568, 7.031], [9.915, 8.606, 11.812], [8.911, 3.38, 9.974], [7.244, 10.468, 6.361], [8.555, 5.945, 5.591], [9.135, 7.288, 6.31], [10.456, 10.115, 12.248], [5.302, 2.342, 9.077], [8.223, 7.359, 7.669], [0.26, 7.228, 6.488], [1.817, 6.752, 6.524], [8.934, 8.699, 5.509], [7.586, 6.028, 15.288], [0.823, 1.552, 23.904], [5.085, 5.076, 20.16], [3.417, 3.303, 22.819], [10.296, 8.567, 20.202], [8.666, 6.802, 22.796], [8.917, 10.366, 20.523], [2.301, 5.051, 22.523], [6.262, 6.715, 20.168], [7.546, 5.053, 22.511], [5.156, 4.532, 16.664], [4.788, 3.307, 24.292], [7.23, 10.297, 24.329], [6.082, 1.551, 23.915], [0.955, 10.298, 20.612], [3.418, 6.804, 22.816], [7.665, 3.293, 19.113], [8.664, 10.302, 22.795], [1.974, 3.3, 24.34], [6.309, 6.518, 14.27], [3.72, 6.735, 20.643], [1.219, 8.691, 18.653], [6.083, 5.052, 23.912], [10.032, 3.302, 24.271], [0.827, 5.05, 23.906], [5.061, 4.243, 14.338], [8.924, 3.316, 20.702], [4.168, 6.064, 15.715], [4.827, 1.559, 22.334], [4.828, 8.553, 22.332], [7.231, 6.803, 24.327], [1.973, 6.803, 24.333], [3.712, 10.338, 20.724], [7.547, 8.552, 22.508], [10.074, 1.556, 22.314], [9.094, 1.841, 18.593], [3.899, 1.202, 18.532], [10.075, 8.556, 22.316], [0.91, 3.28, 20.456], [6.199, 3.336, 20.517], [6.084, 8.55, 23.911], [7.748, 6.916, 18.67], [7.231, 3.304, 24.329], [0.826, 8.554, 23.903], [8.757, 6.049, 14.176], [3.416, 10.306, 22.815], [4.787, 10.306, 24.287], [7.699, 6.87, 16.646], [1.972, 10.303, 24.336], [2.405, 10.254, 19.216], [8.936, 6.814, 20.61], [5.175, 1.468, 20.205], [6.217, 10.241, 20.42], [10.033, 6.804, 24.27], [4.787, 6.804, 24.292], [3.688, 3.297, 20.581], [5.149, 8.501, 20.154], [10.537, 2.329, 11.636], [2.378, 6.886, 18.974], [3.136, 3.56, 16.39], [10.235, 5.124, 20.215], [8.664, 3.303, 22.796], [10.296, 1.523, 20.187], [2.299, 1.555, 22.521], [10.075, 5.051, 22.318], [3.848, 5.198, 18.486], [2.302, 8.556, 22.522], [4.825, 5.057, 22.333], [0.321, 7.461, 12.418], [10.031, 10.308, 24.269], [7.546, 1.552, 22.518], [8.36, 8.448, 12.367], [7.68, 10.256, 18.797], [9.07, 10.504, 15.123], [3.817, 1.604, 16.224], [9.795, 3.033, 16.19], [0.156, 5.808, 13.609], [5.978, 9.553, 13.461], [8.402, 2.193, 15.004], [2.337, 3.334, 18.958], [3.691, 8.574, 18.755], [2.4, 7.927, 12.734], [7.168, 4.518, 15.778], [1.271, 1.398, 18.663], [1.201, 5.06, 18.734], [0.95, 6.856, 20.419], [3.778, 6.398, 13.066], [5.512, 2.53, 16.549], [8.874, 5.024, 18.708], [1.758, 8.422, 15.834], [1.658, 6.962, 14.5], [6.32, 4.772, 18.372], [8.994, 8.517, 18.682], [4.698, 1.115, 14.462], [6.477, 8.609, 18.564], [7.56, 6.638, 12.657], [6.789, 9.517, 11.364], [10.319, 8.869, 15.592], [6.612, 1.553, 18.772], [0.451, 4.342, 15.188], [2.973, 5.668, 11.354], [6.762, 3.145, 14.176], [2.177, 5.297, 15.692]]}, "run_times": ["melt and quench of 2 cells with the learned potential PET-MAD, 64 runs (174 atoms): 2,159 to 5,844 s each on 4 vCPUs (AMD EPYC, Intel Xeon).", "r²SCAN relaxation, 128 runs (174 atoms): 508 to 2,954 s each on 16 vCPUs (AMD EPYC, Intel Xeon).", "HSE06 single point, 4 runs (174 atoms): 959 to 1,443 s each on 16 vCPUs (AMD EPYC)."]}